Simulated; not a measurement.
{"formula": "CuMg2Nb2O8", "space_group": "C2/c", "property": "effective masses", "method": {"name": "r²SCAN without spin–orbit coupling or phonons, as the bare bands' conductivity masses, averaged over each edge's carriers at 300 K", "program": "The DFT code and BoltzTraP2 26.3.1"}, "notes": ["A carrier's mass is the harmonic mean over directions.", "The distance to the next band is the least at one k-point, among the states within 0.1 eV of the edge.", "A density-of-states mass is that of one band with both spins which would hold as many carriers.", "The moments are held in their order, which a real crystal may have lost at 300 K. Another order, even of nearly the same energy, can halve or double a heavy mass.", "Values are capped at 50 mₑ. A heavier mass is only rough, and the interpolation's noise can make it far too light.", "Coordinates of k are in the reciprocal axes of the conventional cell.", "The remaining notes are on the crystal's structure and ground state.", "r²SCAN can choose the wrong magnetic order, or give one to a crystal that really has none."], "caution": "Some of these results are doubtful; see the notes after them.", "values": {"electron_mass_mₑ": 3.9, "electron_masses_by_direction_mₑ": {"along c": 2.1, "along b": 4.1, "along a": 26}, "electron_density_of_states_mass_mₑ": 2.2, "effective_density_of_conduction_states_at_300_K_per_cm3": 8.4e+19, "conduction_bottom_at": "Γ", "distance_to_the_next_conduction_band_of_its_spin_eV": 0.09, "distance_to_the_conduction_bottom_of_the_other_spin_eV": 2.2, "hole_mass_mₑ": 13, "hole_masses_by_direction_mₑ": {"along b": 9.5, "at 2° from c": 9.6, "at 2° from the normal to the bc plane": "over 50"}, "hole_density_of_states_mass_mₑ": 7.4, "effective_density_of_valence_states_at_300_K_per_cm3": 5e+20, "valence_top_at": "near k = (0, 0.17, 0)", "distance_to_the_next_valence_band_of_its_spin_eV": 0.09, "distance_to_the_valence_top_of_the_other_spin_eV": 0.46}, "structure": {"cell": {"a": 18.867, "b": 5.985, "c": 5.091, "beta": 91.04}, "sites": [["Cu", "4e", 0, 0.1516, 0.25], ["Mg", "8f", 0.2292, 0.1402, 0.2465], ["Nb", "8f", 0.1151, 0.3326, 0.7347], ["O", "8f", 0.0571, 0.1326, 0.5621], ["O", "8f", 0.0713, 0.3888, 0.0688], ["O", "8f", 0.1877, 0.3973, 0.4515], ["O", "8f", 0.1901, 0.1449, 0.8792]], "relaxed_in": "r²SCAN", "starting_structure": "a calculated one from the Alexandria database"}, "ground_state": {"method": "r²SCAN", "program": "dft", "energy_above_hull_meV_per_atom": 61, "magnetic_order": "ferromagnetic", "kind_of_order_is_decided_in_this_method": false}, "notes_on_the_results": {"notes": ["Holes, whose edge lies at a point near k = (0, 0.17, 0): 9.52 mₑ along b, 9.55 at 2° from c and 51 at 2° from the normal to the bc plane, with a harmonic mean of 13.1. Their density-of-states mass, that of one band with both spins which would hold as many carriers as all their valleys do, is 7.39 mₑ. At the edge's own wavevector, the next band of its spin lies 0.29 eV lower. Among the states within 0.1 eV of the edge, that vertical distance falls to about 0.09 eV. The other spin's edge lies about 0.46 eV lower.", "The gap of these bands, 0.87 eV, is well under HSE06's, 3.34, but HSE06 can overstate the gaps of such compounds, so either may be the nearer.", "The remaining notes are on the crystal's structure and ground state.", "The magnetic order is undecided, since the lowest states are too close to rank with confidence.", "Without a U, the gap in r²SCAN of a compound with moments on an open d shell can be several times too narrow."], "on_the_method": {"known_error": "We have no test on magnets or on bands as narrow as its electrons' and holes', whose masses depend strongly on the functional, and whose real carriers often hop as small polarons."}}, "run_times": {"this_property": ["r²SCAN single point with band energies, 5 runs (26 atoms, 128 k-points, spin-polarised): from 33 s (bands at 1 k-point) to 86 s (bands at 320 k-points) on 16 vCPUs, summing to 4.8 min.", "BoltzTraP2, band interpolation and Boltzmann transport (26 atoms, 5 bands, 253 irreducible k-points): 5 s on 4 vCPUs (AMD EPYC).", "Together these used 77 vCPU-minutes."]}}